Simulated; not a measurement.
{"formula": "TiCrGaC", "space_group": "P6_3mc", "property": "orbital make-up of the electronic states", "method": {"name": "r²SCAN, with Löwdin's projections of the states", "program": "our DFT code", "known_error": "In our tests on 61 crystals, our DFT code and VASP agreed within 0.05 eV on a centre and 1 point on a share nine times in ten, but another choice of orbitals often changes a share by 10 to 60% of itself, and typically moves a centre by 0.1 eV, or by 0.3 for an early metal's d and 0.7 for a metal's p."}, "notes": ["Our DFT code projects the states on free atoms' orbitals, made orthogonal by Löwdin's method, and our own script averages over energy, so counts and shares are approximate.", "A shell's centre is the mean energy of the middle 80% of its filled states, over all its element's atoms, and its marks are the means around their 10% and 90% points. Its count includes its share of the bonds, so a formally empty shell has one too.", "Energies are from the Fermi level, and states are counted down to −17 eV. A shell may have gaps between its marks, so its centre is a mean and needn't be a level. Weight in a distant band can pull a mark far out, and the centre too.", "Densities of states are of both spins, and are converged to about 5%, except beside narrow peaks and in dips. Those at the Fermi level are averaged over about 0.1 eV, so beside a steep edge they take in its tail.", "The rest of the states lies in shells that aren't named, such as most elements' outer s, or in no orbital, as between the atoms. Most metals' empty p shells aren't projected on, so their neighbours' counts and shares take in part of that weight.", "The remaining notes are on the crystal's structure and ground state.", "r²SCAN puts the magnetic metals Cr, Fe and Co too low in energy beside many of their compounds, so one that has been made can seem unstable, most of all where that element is among its competing phases.", "r²SCAN can give a metal moments that are too large, or that the real one lacks, and can choose the wrong order."], "caution": "The crystal's structure or ground state is in some doubt; see the notes after the results.", "structure": {"cell": {"a": 2.987, "c": 12.886}, "sites": [["Ti", "2b", "1/3", "2/3", 0], ["Cr", "2b", "1/3", "2/3", 0.3287], ["Ga", "2b", "1/3", "2/3", 0.6701], ["C", "2a", 0, 0, 0.4081]], "relaxed_in": "r²SCAN", "starting_structure": "a calculated one from the Open Quantum Materials Database"}, "values": {"filled_shells": {"Ti 3d": {"electrons_per_atom": 2.8, "centre_eV": -2.72, "lower_mark_eV": -7.1, "upper_mark_eV": -0.6}, "Cr 3d": {"electrons_per_atom": 5.0, "centre_eV": -2.58, "lower_mark_eV": -6.1, "upper_mark_eV": -0.6}, "Ga 4s": {"electrons_per_atom": 1.2, "centre_eV": -6.36, "lower_mark_eV": -9.3, "upper_mark_eV": -2.9}, "Ga 4p": {"electrons_per_atom": 2.2, "centre_eV": -3.18, "lower_mark_eV": null, "upper_mark_eV": -1.1}, "C 2p": {"electrons_per_atom": 3.3, "centre_eV": -4.29, "lower_mark_eV": -5.8, "upper_mark_eV": -2.6}}, "states_at_the_fermi_level_per_eV_per_atom": 0.35, "mean_states_per_eV_per_atom_in_ranges_from_the_fermi_level": {"−1.5 to 0 eV": 0.48, "−0.3 to 0 eV": 0.36, "0 to 0.3 eV": 0.45, "0 to 1.5 eV": 0.66}, "shares_at_the_fermi_level_percent": {"Cr 3d": 48, "Ti 3d": 37, "Ga 4p": 8, "C 2p": 4, "Ga 4s": 1, "the rest": 3}, "states_at_the_fermi_level_per_eV_per_atom_of_its_element": {"Ti 3d": 0.51, "Cr 3d": 0.66, "Ga 4s": 0.01, "Ga 4p": 0.11, "C 2p": 0.053}}, "ground_state": {"method": "r²SCAN", "program": "our DFT code", "energy_above_hull_meV_per_atom": 80, "magnetic_order": "antiferromagnetic"}, "notes_on_the_results": {"notes": ["Part of Ga 4p lies far down, among the s bands, which pull its lower mark down to −7.8 eV, so that isn't given as a value.", "Within 1.5 eV of the Fermi level the density of states, per eV and atom and averaged over about 0.1 eV, is highest (0.84) at +0.90 eV. Within 1.5 eV of the Fermi level it is lowest (0.35) at the Fermi level.", "The remaining notes are on the crystal's structure and ground state.", "A non-collinear magnetic order, of which none was calculated, is likely to be lower.", "In its magnetic order, a distortion strains the crystal by up to 0.2% and shifts atoms by up to 0.01 Å, which is averaged out in the structure that is given."]}, "run_times": {"this_property": ["Our DFT code, r²SCAN single point with density of states (32 atoms, 126 k-points, 715-point k-mesh for the density of states, spin-polarised): 5.2 min on 16 vCPUs (AMD EPYC)."]}}